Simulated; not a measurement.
{"formula": "RhPCl2", "space_group": "P3m1", "property": "spin–orbit splittings at the band edges", "method": {"name": "r²SCAN with spin–orbit coupling", "program": "dft", "known_error": "In our tests on 11 semiconductors with no atom heavier than tellurium, r²SCAN's split-off energies were typically 5% under the measured ones (in Carrier and Wei, arXiv:cond-mat/0403409), while its gaps are usually too narrow, and its spin splittings have had only one test against measurement (Sakano et al., arXiv:1205.3005)."}, "notes": ["The bands, and so the gap, were made self-consistent with spin–orbit coupling, with no atom moved.", "Coordinates of k are in the reciprocal axes of the conventional cell.", "The remaining notes are on the crystal's structure and ground state.", "In our tests on compounds of Rh, Ir, Pd, Pt or Au with oxygen or a halogen, the gap in r²SCAN+rVV10 was typically 30 to 50% narrower than HSE06's, which may itself be too wide."], "structure": {"cell": {"a": 3.456, "c": 7.613}, "sites": [["Rh", "1a", 0, 0, 0], ["P", "1b", "1/3", "2/3", 0.1373], ["Cl", "1b", "1/3", "2/3", 0.4018], ["Cl", "1c", "2/3", "1/3", 0.7877]], "relaxed_in": "r²SCAN+rVV10", "starting_structure": "a calculated one from the Alexandria database"}, "values": {"r²SCAN_gap_without_the_coupling_eV": 2.05, "r²SCAN_gap_with_the_coupling_eV": 1.99, "valence_top_at": "near k = (0.33, 0, 0.25)", "conduction_bottom_at": "H", "valence_spin_splitting_meV": 44, "conduction_spin_splitting_meV": 26}, "ground_state": {"method": "r²SCAN+rVV10", "program": "dft", "energy_above_hull_meV_per_atom": 0, "magnetic_order": "none"}, "notes_on_the_results": {"notes": ["Without the coupling, neither edge is a threefold level that lies clear of the other bands, so no split-off energy is given.", "Spins at the valence edge: the band's two branches lie 44 meV apart. The edge is a valley away from the k-points at which time reversal makes them meet, so it has no linear coefficient. Of such points the band comes nearest to the edge at L, 211 meV lower, near which its branches part by 2αk, with α of 0.10 eV Å along [0 1 0] and next to nothing across it.", "Spins at the conduction edge: the band's two branches lie 26 meV apart, with their spins along [0 0 1]. The edge is a valley away from the k-points at which time reversal makes them meet, so it has no linear coefficient."]}, "run_times": {"this_property": ["r²SCAN single point, 2 runs (4 atoms): 3 s (144 k-points) and 4 s (605 k-points) on 4 vCPUs (AMD EPYC).", "r²SCAN single point with band energies, 2 runs (4 atoms, 144 k-points): 4 s (bands at 19 k-points) and 5 s (bands at 102 k-points) on 4 vCPUs (AMD EPYC).", "r²SCAN+SOC single point with band energies (4 atoms, 144 k-points, with a search for the band edges over many further k-points): 13 s on 4 vCPUs (AMD EPYC).", "Together these used 1.9 vCPU-minutes."]}}